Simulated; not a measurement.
{"formula": "Rb2PbO3", "space_group": "Cmc2_1", "property": "band gap", "method": {"name": "HSE06, without phonons or spin–orbit coupling, but for the values that name the coupling", "program": "dft", "known_error": "In our tests on 150 semiconductors to which it gave 1 to 4 eV, HSE06 missed the measured gap by 0.3 eV on average, and was up to about 1 eV too narrow in ionic ones."}, "notes": ["HSE06's band edges were sought on its k-mesh, at points where the ground state's bands lie at or near their edges, and where its own levels pointed to a narrower gap. So a place that symmetry doesn't fix is usually taken from those bands, and is only rough.", "The change that spin–orbit coupling makes to the gap is from HSE06 made self-consistent with it.", "Coordinates of k are in the reciprocal axes of the conventional cell."], "structure": {"cell": {"a": 10.932, "b": 7.411, "c": 6.048}, "sites": [["Rb", "8b", 0.1622, 0.143, 0], ["Pb", "4a", 0, 0.4069, 0.4741], ["O", "4a", 0, 0.1391, 0.4014], ["O", "8b", 0.1295, 0.5216, 0.2343]], "relaxed_in": "r²SCAN", "starting_structure": "a measured one from the Crystallography Open Database"}, "values": {"band_gap_eV": 2.74, "gap_type": "indirect, but nearly direct", "valence_top_at": "near k = (0.67, 0, 0)", "conduction_bottom_at": "Γ", "least_direct_gap_eV": 2.75, "least_direct_gap_at": "Γ", "band_gap_with_spin_orbit_eV": 2.74, "least_direct_gap_with_spin_orbit_eV": 2.75}, "ground_state": {"method": "r²SCAN", "program": "dft", "energy_above_hull_meV_per_atom": 0, "band_gap_eV": 1.89, "band_gap_with_spin_orbit_eV": 1.9, "magnetic_order": "none"}, "run_times": {"this_property": ["HSE06 single point (12 atoms, 36 k-points): 23 s on 16 vCPUs (AMD EPYC).", "HSE06 single point with band energies (12 atoms, 3×3×3 k-mesh, bands at 1 k-point): 35 s on 16 vCPUs (AMD EPYC).", "HSE06+SOC single point with band energies (12 atoms, 3×3×3 k-mesh, bands at 1 k-point): 3.8 min on 16 vCPUs (AMD EPYC).", "Together these used 76 vCPU-minutes."]}}